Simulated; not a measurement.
{"formula": "BaLaBS4", "space_group": "P2_1/m", "property": "band gap under pressure", "method": {"name": "r²SCAN, from cells of slightly less and more volume with the shape and atoms relaxed, at 0 K", "program": "dft", "known_error": "In our tests of r²SCAN on nine mostly stiff crystals without moments, the gap's dE/d ln V was on average 1.0 eV from the measured one and its dE/dP 7 meV per GPa, though a soft crystal's error per GPa can be many times that."}, "notes": ["The remaining notes are on the crystal's structure and ground state.", "The gap in r²SCAN is typically 20 to 30% too narrow, by our tests."], "structure": {"cell": {"a": 6.136, "b": 6.484, "c": 8.634, "beta": 108.96}, "sites": [["Ba", "2e", 0.2011, 0.25, 0.4206], ["La", "2e", 0.281, 0.25, 0.9552], ["B", "2e", 0.6961, 0.25, 0.7986], ["S", "2e", 0.8564, 0.25, 0.0383], ["S", "2e", 0.8943, 0.25, 0.6622], ["S", "4f", 0.4991, 0.509, 0.2482]], "relaxed_in": "r²SCAN", "starting_structure": "a calculated one from the Alexandria database"}, "values": {"gap_slope_with_pressure_meV_per_GPa": 27.4, "gap_slope_with_log_volume_eV": -1.19, "least_direct_gap_slope_with_log_volume_eV": -1.22, "hydrostatic_bulk_modulus_GPa": 43.4}, "ground_state": {"method": "r²SCAN", "program": "dft", "energy_above_hull_meV_per_atom": 0, "band_gap_eV": 2.59, "magnetic_order": "none"}, "notes_on_the_results": {"notes": ["With 2% less and more volume (steps of 0.02 in ln V), and the shape and atoms relaxed, the pressure changes by +0.91 and −0.82 GPa, which is a bulk modulus of 43.4 GPa. Each 1% of volume changes a by 0.55%, b by 0.27% and c by 0.08%, and the angles too.", "The r²SCAN gap changes by +21 meV when squeezed and by −26 meV when stretched, so dE/d ln V is −1.19 eV and dE/dP is 27.4 meV per GPa.", "The least direct gap changes by +22 meV when squeezed and by −27 meV when stretched, so its dE/d ln V is −1.22 eV and its dE/dP is 28.0 meV per GPa."]}, "run_times": {"this_property": ["r²SCAN relaxation in a fixed cell, 9 runs (14 atoms, 120 k-points): from 18 s (3 steps) to 31 s (6 steps) on 16 vCPUs (AMD EPYC), summing to 3.2 min.", "r²SCAN single point with band energies, 3 runs (14 atoms, 30 k-points, bands at 52 k-points): 11 to 13 s each on 16 vCPUs (AMD EPYC), summing to 36 s.", "Together these used 61 vCPU-minutes."]}}